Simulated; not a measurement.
{"series": "Ru(tmm)(CO)3* → Ru(CH2C(CH)CH2)(CO)3* + H* (tmm is trimethylenemethane, C4H6) on Ru(10-15)", "what_changes": "the layer that covers the face", "about": "These values are gathered from the members' own records, and the series may have further members that aren't given here. A pair of members is compared in the methods that have both. The methods disagree on it if two put it in opposite orders, each by more than any stated margin, and it's otherwise too close to tell if one is within that margin. Signs are counted likewise. A percentage is null where the mean size is within the margin. Agreement between methods doesn't show that they're right.", "quantities": [{"quantity": "the top above the free molecule, in eV", "methods_and_checks": ["Plane-wave PAW DFT. rev-vdW-DF2 made the structures and vibrations, from starts that learned potentials proposed, and r²SCAN+rVV10, optB88-vdW and RPBE are single points on those structures. optB88-vdW is close kin to rev-vdW-DF2, so their agreement shows little. RPBE has no dispersion, so it binds large fragments too weakly, to the slab and to each other. A star marks what is adsorbed. Energies are electronic, with no zero-point energy unless they say so. PET-MAD ran with D3 dispersion. A covered cell keeps its whole layer, and no barrier to getting through that is counted. Against 15 barriers of small molecules on Ru, Rh, Ir and NiAl, derived from measurements (three are those of functionals that match molecular beams, one of them RPBE), the mean absolute error was 0.41 eV (46% of the mean size) in rev-vdW-DF2, 0.50 (55%) in r²SCAN+rVV10, 0.35 (39%) in optB88-vdW and 0.16 (18%) in RPBE. On average rev-vdW-DF2 put the 7 from the gas 0.56 eV (77%) too low, the 5 splittings on the surface 0.29 eV (31%) too low and the 3 recombinations 0.28 eV (22%) too high. In rev-vdW-DF2, 29 differences between them of over 0.2 eV (0.87 on average) were 58% off, and 86% had the right sign. So rev-vdW-DF2 missed our pass mark (0.2 eV and 25%, with differences under 50% off and 85% right in sign). RPBE met it. Trends between faces are barely tested. No measured case had a halogen, a precursor or a large ligand, or was on Mo or a silicide. That check is of clean faces. Among spectators only two values were checked, water's binding among O on Ru and CO's barrier to burning among O on Rh (with 0.44 of a layer, against the measured 0.5), and the mean absolute error was 0.18 eV (20% of the mean size) in rev-vdW-DF2, 0.33 (37%) in r²SCAN+rVV10, 0.18 (21%) in optB88-vdW and 0.27 (30%) in RPBE. These are too few for a pass."], "members": [{"member": "none", "rev-vdW-DF2": -4.06, "r²SCAN+rVV10": -4.7, "optB88-vdW": -3.76, "RPBE": -1.39}, {"member": "tmm*, 4 in the cell, or 2.4 a nm² (tmm is trimethylenemethane, C4H6)", "note": "Its own record lists doubts.", "rev-vdW-DF2": -2.48, "r²SCAN+rVV10": -3.1, "optB88-vdW": -1.92, "RPBE": 1.84}, {"member": "CO*, 15 in the cell, or 8.9 a nm²", "note": "Its own record lists doubts.", "r²SCAN+rVV10": -2.54, "optB88-vdW": -1.36, "RPBE": 2.8}, {"member": "NH*, 15 in the cell, or 8.9 a nm²", "note": "Its own record lists doubts.", "rev-vdW-DF2": -0.86, "r²SCAN+rVV10": -1.19, "optB88-vdW": -0.66, "RPBE": 2.47}, {"member": "O*, 15 in the cell, or 8.9 a nm²", "note": "Its own record lists doubts. ", "r²SCAN+rVV10": -2.07, "optB88-vdW": -1.33, "RPBE": 1.28}, {"member": "H*, 20 in the cell, or 11.8 a nm²", "note": "Its own record lists doubts.", "rev-vdW-DF2": -2.41, "r²SCAN+rVV10": -2.99, "optB88-vdW": -1.92, "RPBE": 0.71}]}]}